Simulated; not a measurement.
{"formula": "Ti3Si", "space_group": "Cmcm", "property": "a calculation that gave no result", "of": {"calculation": "magnetocrystalline anisotropy", "settings": {"functional": "r2SCAN", "self-consistent": false}}, "method": {"name": "magnetocrystalline anisotropy, for the crystal as relaxed in r²SCAN", "program": "dft"}, "caution": "The crystal's structure or ground state is in some doubt; see the notes after the results.", "structure": {"cell": {"a": 5.926, "b": 9.376, "c": 4.479}, "sites": [["Ti", "4c", 0, 0.1457, 0.25], ["Ti", "8g", 0.2297, 0.4032, 0.25], ["Si", "4c", 0, 0.6689, 0.25]], "relaxed_in": "r²SCAN", "starting_structure": "a calculated one from the Open Quantum Materials Database"}, "ground_state": {"method": "r²SCAN", "program": "dft", "energy_above_hull_meV_per_atom": 47, "magnetic_order": "antiferromagnetic"}, "notes_on_the_results": {"notes": ["The anisotropy is not settled, since the spins' response to spin–orbit coupling could not be solved.", "The remaining notes are on the crystal's structure and ground state.", "Another structure of this formula, one from the Materials Project in space group P4_2/n, lies 39 meV per atom below the crystal.", "Only some starts reach its moments, and DFT often gives such a metal moments that the real one lacks, so this one's may not be real."]}, "run_times": {"this_calculation": ["r²SCAN single point with force-theorem magnetic anisotropy, stopped by an error (16 atoms, 216 k-points, spin-polarised): 1.8 min on 16 vCPUs (AMD EPYC)."]}}